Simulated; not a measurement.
{"formula": "Y2ScZrO", "space_group": "P4/mmm", "property": "orbital make-up of the electronic states", "method": {"name": "r²SCAN, with Löwdin's projections of the states", "program": "our DFT code", "known_error": "In our tests on 61 crystals, our DFT code and VASP agreed within 0.05 eV on a centre and 1 point on a share nine times in ten, but another choice of orbitals often changes a share by 10 to 60% of itself, and typically moves a centre by 0.1 eV, or by 0.3 for an early metal's d and 0.7 for a metal's p."}, "notes": ["Our DFT code projects the states on free atoms' orbitals, made orthogonal by Löwdin's method, and our own script averages over energy, so counts and shares are approximate.", "A shell's centre is the mean energy of the middle 80% of its filled states, over all its element's atoms, and its marks are the means around their 10% and 90% points. Its count includes its share of the bonds, so a formally empty shell has one too.", "What a shell has below the lowest energy that is counted, as in the 2s bands of N, O and F, is left out, so its count can be short.", "Energies are from the Fermi level, and states are counted down to −12 eV. A shell may have gaps between its marks, so its centre is a mean and needn't be a level. Weight in a distant band can pull a mark far out, and the centre too.", "Densities of states are of both spins, and are converged to about 5%, except beside narrow peaks and in dips. Those at the Fermi level are averaged over about 0.1 eV, so beside a steep edge they take in its tail.", "The rest of the states lies in shells that aren't named, such as most elements' outer s, or in no orbital, as between the atoms. Most metals' empty p shells aren't projected on, so their neighbours' counts and shares take in part of that weight.", "The d shells of Y and Sc are wide enough to take in part of the neighbours' states, so their weight in the filled states and at the Fermi level can be too high.", "The remaining notes are on the crystal's structure and ground state.", "r²SCAN can give a metal moments that are too large, or that the real one lacks, and can choose the wrong order."], "structure": {"cell": {"a": 5.016, "c": 4.324}, "sites": [["Y", "2e", 0, 0.5, 0.5], ["Sc", "1a", 0, 0, 0], ["Zr", "1c", 0.5, 0.5, 0], ["O", "1b", 0, 0, 0.5]], "relaxed_in": "r²SCAN", "starting_structure": "a calculated one from the Alexandria database"}, "values": {"filled_shells": {"Y 4d": {"electrons_per_atom": 2.1, "centre_eV": -1.35, "lower_mark_eV": -4.7, "upper_mark_eV": -0.3}, "Sc 3d": {"electrons_per_atom": 1.6, "centre_eV": -1.76, "lower_mark_eV": -6.0, "upper_mark_eV": -0.2}, "Zr 4d": {"electrons_per_atom": 3.0, "centre_eV": -1.03, "lower_mark_eV": -1.8, "upper_mark_eV": -0.3}, "O 2p": {"electrons_per_atom": 4.9, "centre_eV": -5.81, "lower_mark_eV": -6.4, "upper_mark_eV": -5.1}}, "states_at_the_fermi_level_per_eV_per_atom": 0.97, "mean_states_per_eV_per_atom_in_ranges_from_the_fermi_level": {"−1.5 to 0 eV": 0.94, "−0.3 to 0 eV": 0.76, "0 to 0.3 eV": 0.9, "0 to 1.5 eV": 0.86}, "shares_at_the_fermi_level_percent": {"Y 4d": 35, "Zr 4d": 31, "Sc 3d": 19, "the rest": 15}, "states_at_the_fermi_level_per_eV_per_atom_of_its_element": {"Y 4d": 0.85, "Sc 3d": 0.9, "Zr 4d": 1.5, "O 2p": 0.019}}, "ground_state": {"method": "r²SCAN", "program": "our DFT code", "energy_above_hull_meV_per_atom": 109, "magnetic_order": "antiferromagnetic"}, "notes_on_the_results": {"notes": ["Within 1.5 eV of the Fermi level the density of states, per eV and atom and averaged over about 0.1 eV, is highest (1.44) at −1.05 eV. It stays above half of that from −1.63 to −0.28 eV, which reaches beyond those 1.5 eV. Within 1.5 eV of the Fermi level it is lowest (0.63) at +0.35 eV."]}, "run_times": {"this_property": ["Our DFT code, r²SCAN single point with density of states (10 atoms, 196 k-points, 1,352-point k-mesh for the density of states, spin-polarised): 29 s on 16 vCPUs (Intel Xeon)."]}}